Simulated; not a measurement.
{"material": "H-WSeTe (Se–W–Te from the bottom) on H-WSeTe (Te–W–Se from the bottom), parallel", "series": ["One layer on H-WSeTe (Te–W–Se from the bottom), parallel, on a common lattice: the upper layer changes", "H-WSeTe (Se–W–Te from the bottom) on one layer, parallel, on a common lattice: the lower layer changes", "Bilayers of one compound, trigonal prismatic (H), in which one layer is the mirror image of the other: the compound changes"], "method": "Plane-wave PAW DFT in VASP, with static nuclei and a dipole correction, for a free-standing stack. It's relaxed in r²SCAN+rVV10 at 380 eV and 12×12 k-points, and again in each of rev-vdW-DF2, optB86b-vdW and LDA, on that method's own lattice. The lattice is the lone layer's. HSE06-D3(BJ) gives single points on the r²SCAN+rVV10 structures, at 350 eV and 9×9 k-points. Levels are generalised Kohn–Sham ones, on the mesh and the lines of symmetry, or for HSE06 on its mesh and at the main method's edges and valleys. Spin–orbit coupling is left out unless it's named, and starts with spin were tried in r²SCAN+rVV10. Each layer's type of structure is assumed, and it may never have been made in that form. The whole upper layer is shifted along the cell's long diagonal, and at each shift only its mean place in the plane is held. Each stacking keeps its symmetry, which in the hollows is threefold. Barriers and stresses are read from a Fourier series through those energies and slopes. Real bilayers switch by moving their walls, so the barrier gives no coercive field. The FFT grids are set by hand, so that compared runs share them, and VASP warns wherever one is under its accurate size.", "definitions": "In the eclipsed stacking the facing anions lie over each other, and the hollow ones are a third and two thirds of the cell's long diagonal from it. A stacking's letters are its planes' sites from the bottom, with capitals for the anions and a space between layers. Two layers are parallel if the sites run the same way from the first plane of each to its second. The binding energy is against the layers alone on the same lattice, per area of one interface, and a spacing is between the facing planes of atoms. The potential's step is the electrostatic potential in the vacuum above less that below, and so is positive where the dipole points up. An electron's vacuum level is that much higher below than above. The polarisation is the dipole per area, which is ε₀ times the step. The moved electrons are those that cross the middle of a gap as the layers are put together.", "known_errors": ["Against measurements, r²SCAN+rVV10's mean absolute error, as a share of their mean, is 16% for the steps of BN's and four dichalcogenides' parallel stacks of 2 to 6 layers (chiefly Wang et al., arXiv:2108.07659, and Cao et al., arXiv:2407.20303; 14 values, mostly too low; 18% in changes between like cases, with 13 of 16 the right way; mark met); 2.8% for a BN bilayer's steps up to 1.7 GPa (arXiv:2609.30491; 5 values, mostly too high; 13% in changes between like cases, with 10 of 10 the right way; mark met); 6% for the splittings at K between the layers of WSe₂ (2 values; 36% in changes between like cases, with 1 of 1 the right way; mark met); 7% for bilayers' shear modes (10 values, mostly too low; 29% in changes between like cases, with 4 of 4 the right way; mark met); 6% for their breathing modes (7 values, mostly too low; 48% in changes between like cases, with 5 of 5 the right way; mark met); 51% for a shear wall's width in WS₂ (Weston et al., arXiv:1911.12664, who don't define it; 1 value, too high; mark missed); 0.3% for hexagonal layers' lattice constants, against their bulk crystals' (11 values, mostly too high; 2.2% in changes between like cases, with 53 of 53 the right way; mark met); 1.6% for the distances between layers' middles, against their bulk crystals' (13 values, mostly too high; 3.4% in changes between like cases, with 67 of 67 the right way; mark met). The marks are our own, and were set beforehand.", "Barriers and binding energies weren't checked against measurements. In an early sample of these bilayers, the bridge's energy differs from the RPA's by 6% (40 cases, and 30% at worst) in r²SCAN+rVV10, and by 77% (40 cases, mostly above, and 124% at worst) in HSE06-D3(BJ). Neither the RPA nor HSE06-D3(BJ) has its own spacings, on which that energy depends steeply.", "The LDA has no long-range dispersion. Its binding energies in an early sample of bilayers differ from r²SCAN+rVV10's by 34% (144 cases, mostly below, and 50% at worst).", "In an early sample, Quantum ESPRESSO differs from VASP by 7% (47 cases, mostly below, and at worst −9.9 against +1.9 mV) in the step, and 11% (56 cases, mostly below, and 18% at worst) in the bridge's energy. Each such percentage is the sum of the differences' sizes over the sum of the values'. A later case can differ by more than the sample's worst.", "A Janus layer's own step differs between the codes through Quantum ESPRESSO's potentials, which were made for PBE. In one MoSSe layer its step is 11% under VASP's with PseudoDojo's and 5% over with SG15's, while harder potentials move VASP's by under 2%.", "Band edges and gaps weren't checked against measurements. These methods' gaps, HSE06's included, are usually under a free layer's quasiparticle gap."], "layers_from_the_bottom": [{"layer": "H-WSeTe (Te–W–Se from the bottom)", "structure": "trigonal prismatic (H)", "r²SCAN+rVV10": {"own_lattice_constant_A": 3.419, "strain_percent": 0.0, "size_of_its_own_step_V": 0.748}}, {"layer": "H-WSeTe (Se–W–Te from the bottom)", "structure": "trigonal prismatic (H)", "r²SCAN+rVV10": {"own_lattice_constant_A": 3.419, "strain_percent": 0.0, "size_of_its_own_step_V": 0.748}}], "symmetry": "The two hollow stackings are each other's mirror images, with the same energy and opposite dipoles. So only the first is listed, and the bridge and the eclipsed stacking have no vertical dipole.", "lattice_constant_A": {"r²SCAN+rVV10": 3.419, "rev-vdW-DF2": 3.414, "optB86b-vdW": 3.41, "LDA": 3.363}, "binding_energy_in_the_lower_hollow_meV_per_A2": {"r²SCAN+rVV10": 21.74, "LDA": 13.86}, "stackings": {"first hollow": {"sites": "AbA BcB", "spacing_A": {"r²SCAN+rVV10": 3.197, "rev-vdW-DF2": 3.102, "optB86b-vdW": 3.115, "LDA": 2.984}, "potential's_step_mV": {"r²SCAN+rVV10": -64.9, "rev-vdW-DF2": -72.3, "optB86b-vdW": -69.8, "LDA": -92.2, "HSE06-D3(BJ)": -61.7}, "upward_force_left_on_the_upper_layer_eV_per_A_per_cell": {"HSE06-D3(BJ)": -0.173}, "electrons_moved_up_1e12_per_cm2": {"r²SCAN+rVV10": [2.03]}, "rise_of_the_mean_potential_at_the_atoms_between_the_layers_mV": {"r²SCAN+rVV10": -64.1, "rev-vdW-DF2": -71.3, "rev-vdW-DF2 with spin–orbit coupling": -70.8, "optB86b-vdW": -68.7, "LDA": -90.3, "HSE06": -61.2}, "shear_mode_of_rigid_layers_per_cm": {"r²SCAN+rVV10": 13.8, "optB86b-vdW": 14.5, "LDA": 16.4}, "breathing_mode_of_rigid_layers_per_cm": {"r²SCAN+rVV10": 23.9, "rev-vdW-DF2": 24.9, "optB86b-vdW": 24.5, "LDA": 25.9}, "gap_eV": {"r²SCAN+rVV10": 0.959, "rev-vdW-DF2": 0.813, "rev-vdW-DF2 with spin–orbit coupling": 0.672, "optB86b-vdW": 0.837, "LDA": 0.682, "HSE06": 1.308}, "valence_and_conduction_edges_against_the_vacuum_above_eV": {"r²SCAN+rVV10": [-4.323, -3.364], "rev-vdW-DF2": [-4.36, -3.547], "rev-vdW-DF2 with spin–orbit coupling": [-4.315, -3.643], "optB86b-vdW": [-4.328, -3.491], "LDA": [-4.296, -3.614], "HSE06": [-4.473, -3.165]}, "their_places": {"r²SCAN+rVV10": ["Γ, with 47% and 53% on the layers from the bottom", "K, with 100% and 0% on the layers from the bottom"], "rev-vdW-DF2 with spin–orbit coupling": ["Γ, with 47% and 53% on the layers from the bottom", "0.58 of the way from Γ to K, with 64% and 36% on the layers from the bottom"], "HSE06": ["Γ, with 48% and 52% on the layers from the bottom", "K, with 100% and 0% on the layers from the bottom"]}, "splitting_of_the_top_two_filled_levels_at_K_meV": {"r²SCAN+rVV10": 69.0, "rev-vdW-DF2": 77.0, "rev-vdW-DF2 with spin–orbit coupling": 76.0, "optB86b-vdW": 74.0, "LDA": 98.0, "HSE06": 66.0}}, "bridge": {"sites": "midway between the hollows", "energy_over_the_first_hollow_meV_per_cell": {"r²SCAN+rVV10": 17.41, "LDA": 22.44, "HSE06-D3(BJ)": 34.27}, "spacing_A": {"r²SCAN+rVV10": 3.314, "LDA": 3.129}, "upward_force_left_on_the_upper_layer_eV_per_A_per_cell": {"HSE06-D3(BJ)": -0.161}}, "eclipsed": {"sites": "AbA AbA", "energy_over_the_first_hollow_meV_per_cell": {"r²SCAN+rVV10": 81.89, "LDA": 83.83, "HSE06-D3(BJ)": 161.81}, "spacing_A": {"r²SCAN+rVV10": 3.855, "rev-vdW-DF2": 3.771, "optB86b-vdW": 3.775, "LDA": 3.778}, "upward_force_left_on_the_upper_layer_eV_per_A_per_cell": {"HSE06-D3(BJ)": -0.127}}}, "sliding_between_the_hollows": {"change_in_the_step_from_the_first_to_the_second_mV": {"r²SCAN+rVV10": 129.7, "rev-vdW-DF2": 144.6, "optB86b-vdW": 139.7, "LDA": 184.3, "HSE06-D3(BJ)": 123.3}, "half_the_change_in_polarisation_pC_per_m": {"r²SCAN+rVV10": 0.574, "rev-vdW-DF2": 0.64, "optB86b-vdW": 0.618, "LDA": 0.816, "HSE06-D3(BJ)": 0.546}, "methods_agree_on_that_change's_sign": "yes", "barrier_from_the_lower_hollow_meV_per_cell": {"r²SCAN+rVV10": 17.41, "LDA": 22.44}, "barrier_from_the_lower_hollow_meV_per_A2": {"r²SCAN+rVV10": 1.72, "LDA": 2.291}, "largest_shear_stress_out_of_the_lower_hollow_MPa": {"r²SCAN+rVV10": 440.0, "LDA": 604.0}}, "lone_wall_between_opposite_domains": {"model": "These are worked out from each method's sliding curve and the layer's stiffness, by the continuum Frenkel–Kontorova model of two flat sheets that share the strain, and not from a cell with a wall in it. A shear wall runs along the slip, and a tensile one across it. The width is the slip over its steepest gradient.", "layer's_C11_and_C12_N_per_m": {"r²SCAN+rVV10": [114.2, 19.6], "rev-vdW-DF2": [108.9, 17.8], "optB86b-vdW": [109.8, 17.9], "LDA": [117.4, 18.4]}, "shear_wall's_energy_eV_per_nm": {"r²SCAN+rVV10": 0.94, "optB86b-vdW": 0.969, "LDA": 1.102}, "shear_wall's_width_nm": {"r²SCAN+rVV10": 4.09, "optB86b-vdW": 3.84, "LDA": 3.56}, "tensile_wall's_energy_eV_per_nm": {"r²SCAN+rVV10": 1.46, "optB86b-vdW": 1.498, "LDA": 1.697}, "tensile_wall's_width_nm": {"r²SCAN+rVV10": 6.35, "optB86b-vdW": 5.94, "LDA": 5.49}}, "r²SCAN+rVV10_along_the_long_diagonal": {"shift_from_the_eclipsed_stacking_A": [0.0, 0.987, 1.974, 2.468, 2.961], "energy_meV_per_cell": [81.89, 52.27, 0.0, 9.95, 17.41], "spacing_A": [3.855, 3.586, 3.197, 3.263, 3.314], "potential's_step_mV": [0.0, -10.7, -64.9, -41.8, 0.0]}, "r²SCAN+rVV10_structure_in_the_first_hollow": {"cell_A": [[2.9611, -1.7096, 0.0], [2.9611, 1.7096, 0.0], [0.0, 0.0, 25.0]], "fractional_positions": {"Te": "0.0000 0.0000 0.2972; 0.3333 0.3333 0.7028", "W": "0.3333 0.3333 0.3715; 0.6667 0.6667 0.6285", "Se": "0.0000 0.0000 0.4361; 0.3333 0.3333 0.5640"}}, "run_times": ["r²SCAN+rVV10 relaxation in VASP, 7 runs (3 to 6 atoms): 89 to 338 s each on 8 vCPUs (AMD EPYC, Intel Xeon).", "r²SCAN+rVV10 relaxation in VASP, 4 runs (6 atoms): 232 to 331 s each on 16 vCPUs (AMD EPYC, Intel Xeon).", "r²SCAN+rVV10 single point and bands in VASP (6 atoms): 116 s on 16 vCPUs (AMD EPYC).", "r²SCAN+rVV10 single points in VASP (6 atoms): 502 s on 8 vCPUs (AMD EPYC).", "rev-vdW-DF2 relaxation in VASP, 9 runs (3 to 6 atoms): 32 to 231 s each on 8 vCPUs (AMD EPYC, Intel Xeon).", "rev-vdW-DF2 single point and bands in VASP (6 atoms): 97 s on 8 vCPUs (AMD EPYC).", "rev-vdW-DF2 single point and bands with spin–orbit coupling in VASP (6 atoms): 321 s on 16 vCPUs (AMD EPYC).", "rev-vdW-DF2 single points in VASP (6 atoms): 221 s on 8 vCPUs (AMD EPYC).", "optB86b-vdW relaxation in VASP, 9 runs (3 to 6 atoms): 41 to 239 s each on 8 vCPUs (AMD EPYC, Intel Xeon).", "optB86b-vdW single point and bands in VASP (6 atoms): 100 s on 8 vCPUs (AMD EPYC).", "optB86b-vdW single points in VASP (6 atoms): 190 s on 8 vCPUs (AMD EPYC).", "LDA relaxation in VASP, 9 runs (3 to 6 atoms): 25 to 272 s each on 8 vCPUs (AMD EPYC, Intel Xeon).", "LDA single point and bands in VASP (6 atoms): 112 s on 8 vCPUs (AMD EPYC).", "LDA single points in VASP (6 atoms): 211 s on 8 vCPUs (AMD EPYC).", "HSE06-D3(BJ) single point in VASP, 3 runs (6 atoms): 600 to 1,231 s each on 32 vCPUs (AMD EPYC, Intel Xeon).", "r²SCAN+rVV10 single points with spin in VASP (6 atoms): 475 s on 8 vCPUs (AMD EPYC).", "r²SCAN+rVV10 single points of the layers, together and alone, in VASP (6 atoms): 182 s on 8 vCPUs (AMD EPYC)."]}